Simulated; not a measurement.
{"formula": "Mg10Ir19B16", "space_group": "I-43m", "property": "orbital make-up of the electronic states", "method": {"name": "r²SCAN, with Löwdin's projections of the states", "program": "our DFT code", "known_error": "In our tests on 61 crystals, our DFT code and VASP agreed within 0.05 eV on a centre and 1 point on a share nine times in ten, but another choice of orbitals often changes a share by 10 to 60% of itself, and typically moves a centre by 0.1 eV, or by 0.3 for an early metal's d and 0.7 for a metal's p."}, "notes": ["Our DFT code projects the states on free atoms' orbitals, made orthogonal by Löwdin's method, and our own script averages over energy, so counts and shares are approximate.", "A shell's centre is the mean energy of the middle 80% of its filled states, over all its element's atoms, and its marks are the means around their 10% and 90% points. Its count includes its share of the bonds, so a formally empty shell has one too.", "Energies are from the Fermi level, and states are counted down to −12 eV, or −17 for B 2p. A shell may have gaps between its marks, so its centre is a mean and needn't be a level. Weight in a distant band can pull a mark far out, and the centre too.", "Densities of states are of both spins, and are converged to about 5%, except beside narrow peaks and in dips. Those at the Fermi level are averaged over about 0.1 eV, so beside a steep edge they take in its tail.", "The rest of the states lies in shells that aren't named, such as most elements' outer s, or in no orbital, as between the atoms. Most metals' empty p shells aren't projected on, so their neighbours' counts and shares take in part of that weight.", "These states are calculated without spin–orbit coupling, which would split Ir 5d."], "structure": {"cell": {"a": 10.568}, "sites": [["Mg", "8c", 0.1676, 0.1676, 0.1676], ["Mg", "12e", 0.3459, 0, 0], ["Ir", "2a", 0, 0, 0], ["Ir", "12d", 0.25, 0.5, 0], ["Ir", "24g", 0.2481, 0.2481, 0.4304], ["B", "8c", 0.3886, 0.3886, 0.3886], ["B", "24g", 0.1634, 0.1634, 0.5879]], "relaxed_in": "r²SCAN", "starting_structure": "a calculated one from the Materials Project"}, "values": {"filled_shells": {"Ir 5d": {"electrons_per_atom": 8.0, "centre_eV": -3.78, "lower_mark_eV": -7.1, "upper_mark_eV": -1.3}, "B 2p": {"electrons_per_atom": 2.7, "centre_eV": -4.91, "lower_mark_eV": -7.4, "upper_mark_eV": -1.8}}, "states_at_the_fermi_level_per_eV_per_atom": 0.26, "mean_states_per_eV_per_atom_in_ranges_from_the_fermi_level": {"−1.5 to 0 eV": 0.36, "−0.3 to 0 eV": 0.28, "0 to 0.3 eV": 0.19, "0 to 1.5 eV": 0.19}, "shares_at_the_fermi_level_percent": {"Ir 5d": 51, "B 2p": 24, "the rest": 26}, "states_at_the_fermi_level_per_eV_per_atom_of_its_element": {"Ir 5d": 0.31, "B 2p": 0.17}}, "ground_state": {"method": "r²SCAN", "program": "our DFT code", "energy_above_hull_meV_per_atom": 0, "magnetic_order": "none"}, "notes_on_the_results": {"notes": ["Within 1.5 eV of the Fermi level the density of states, per eV and atom and averaged over about 0.1 eV, is highest (0.86) at the lower end of that range. Within 1.5 eV of the Fermi level it is lowest (0.094) at +0.65 eV."]}, "run_times": {"this_property": ["Our DFT code, r²SCAN single point with density of states (45 atoms, 5×5×5 k-mesh, 9×9×9 k-mesh for the density of states): 2.0 min on 16 vCPUs (AMD EPYC)."]}}